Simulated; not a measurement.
{"title": "Neutral ligand's displacement, on β-Si₃N₄(0001) with 6.0 NH₂ and 6.0 NH per nm²: a surface N displaces CO from W(CO)₆", "sort": "neutral ligand's displacement", "process": "Steps of this sort occur in a precursor's half-cycle of atomic layer deposition. These molecules and this surface are one of many combinations that were calculated for comparison, and need not be a working process.", "equation": "W(CO)₆ → W(CO)₅* + CO", "notation": "A star marks what is bound to the surface. CO is carbonyl.", "surface": "β-Si₃N₄(0001) with 6.0 NH₂ and 6.0 NH per nm²", "molecules": ["W(CO)₆, hexacarbonyltungsten", "CO, carbon monoxide"], "series": [{"series": "on several surfaces: a surface X displaces CO from W(CO)₆", "what_changes": "the surface", "here": "β-Si₃N₄(0001) with 6.0 NH₂ and 6.0 NH per nm²"}, {"series": "on β-Si₃N₄(0001) with 6.0 NH₂ and 6.0 NH per nm²: a surface N displaces CO from M(CO)₆", "what_changes": "the central atom M", "here": "W"}], "method": {"slab": "The slab was cut from the bulk crystal, with five atomic planes. Its lowest layers are held at the bulk's places, and their cut bonds are capped with H. Its top was annealed with the learned potential PET-MAD-S 1.6, and r²SCAN+rVV10 then chose among several forms. The cell has r²SCAN+rVV10's own lattice constants. The crystal's own narrow channels run straight through the slab, to its held back. For this record DFT relaxed all but the 60 held atoms of the slab's 159 (Si₄₅N₆₉H₄₅), in a periodic cell of 13.16 by 13.16 Å at 120° (1.50 nm²) that is 27.5 Å high. Any DFT that went into making the slab beforehand, as for its lattice constants, was done in our DFT code, another plane-wave PAW code.", "dft": "Plane-wave PAW DFT in VASP 6.6.1, with a cutoff of 500 eV, the Γ point alone, Gaussian smearing of 0.01 eV and a dipole correction. Each gas is one molecule in a box, at the same cutoff. The PAW datasets are VASP's C_GW_new, H_GW, N_GW_new, O_GW_new, Si and W_sv_GW, whose projectors are applied in real space on slabs. Structures were converged on r²SCAN+rVV10's own forces, to 0.03 eV/Å unless a doubt says otherwise, by our optimiser, in which a learned potential only chooses the next point. Each energy is then a single point from a fresh start, with its total moment held at a whole number. Where a closed shell on a slab had orbitals that polarise easily, or a narrow gap, a start with opposed moments was tried too, and a triplet if that won, if the gap was narrow or, in r²SCAN+rVV10, if one atom had filled and empty levels close together. A molecule with a small gap was tried at other total moments. Other methods began from r²SCAN+rVV10's moments, and on a slab kept an open shell's total. The lowest state is given, and that search can miss a lower one. The values in HSE06-D3(BJ), rev-vdW-DF2 and RPBE are such single points on r²SCAN+rVV10's structures, and not those methods' own minima or saddles. RPBE has no dispersion term, so can put a state that dispersion binds, as it does a large adsorbed molecule, far too high. Short launches in RPBE start each run, seed its spins, and print the charges of r²SCAN+rVV10's orbitals, which they then hold still. Their energies and forces, of which VASP can warn, aren't used.", "search": "Paths were searched with the potential PET-MAD (PET-MAD-S 1.6, learned from r²SCAN without spin), with D3(BJ) added. From 12 choices of reacting atoms it relaxed 224 poses with the bonds half made, tried to climb from 32 of them to saddles, and drove the bonds from 20 other starts, and found 16 paths, repeats included. The choices were of these sorts: at an NH₂ bonded to one Si; at an N atom bonded to three Si; at an NH bonded to two Si. A second learned potential made 169 further searches for saddles and relaxed 200 poses of the adsorbed gas. 7 of the lowest paths were then tried in DFT. A path, or another reaction altogether, may exist.", "zero_point_terms": "They are harmonic, from the vibrations of 17 atoms at and around the reacting bonds, with all the others held. Each is for r²SCAN+rVV10's own states, and needn't suit a method whose value is between others. DFT's are from central differences of 0.03 Å, which soften the turning of an X–H, so that a free H₂'s or HF's reads up to about 200i cm⁻¹. "}, "known_errors": ["This sort of step hasn't been checked against measurements. Where 17 of our saddles' energies from the gas were set against experiments, mostly for small molecules on silicon and metals, r²SCAN+rVV10 was off by 0.38 eV on average (70% of their mean size), and too low in 16. On the same structures the error was 0.30 eV (55%) in rev-vdW-DF2, 0.28 eV (51%) in RPBE. These checks, and any counts of repeated searches, are from calculations in our DFT code, another code. On our DFT code's structures for 81 cases, VASP's barriers and energies differed from that code's by a mean 0.016 eV in r²SCAN+rVV10 (1.4% of their mean size), by 0.009 eV or less in HSE06-D3(BJ) and RPBE (under 1%), and by 0.031 eV in rev-vdW-DF2 (3%). In the 38 quickest of 64 cases that were repeated whole, r²SCAN+rVV10's values differed by a median 0.013 eV (1%). But three of those searches ended with another path or site, and had values up to fourfold, or 1.5 eV, apart.", "In 97 random steps of this kind, searched with one potential, a second search with twice the tries found a path more than 0.1 eV lower, or one with no barrier, in 16, where barriers averaged 0.9 eV. Three slower ones hadn't ended, and neither search can find a mechanism that wasn't among its routes.", "In our DFT code, a finer k-mesh moved barriers and reaction energies by under 0.01 eV on average (under 1%), and by 0.17 eV at most.", "Energies are electronic ones, extrapolated to no smearing, with no zero-point, thermal or entropy terms and no spin–orbit coupling. They hold for this slab and coverage, and the slab's size wasn't varied for this case."], "reacting_bonds": {"where_the_product's_search_began": "at an NH₂ bonded to one Si", "bonds_to_form": ["W160–N134"], "bonds_to_break": ["W160–C163"]}, "outcome": "No path for this step was found, so the barrier is unknown. One search ended thus: “The search hadn't ended after 280 DFT calculations.” The product is the lowest that a separate search with the potential found, relaxed by DFT.", "values": [{"quantity": "barrier", "definition": "No path was found.", "eV": null}, {"quantity": "adsorption energy", "definition": "The energy of the adsorbed complex less that of the reactants apart. It's negative where the gas binds, before it reacts. Only places near the reacting sites were searched.", "eV": {"r²SCAN+rVV10": -0.43, "HSE06-D3(BJ)": -0.49, "rev-vdW-DF2": -0.32, "RPBE": 0.36}, "agreement": "The slab's 3 methods with dispersion agree on the sign, and span 0.17 eV, or 40% of r²SCAN+rVV10's value. RPBE, without dispersion, has the opposite sign to r²SCAN+rVV10.", "zero_point_term_to_add_eV": {"r²SCAN+rVV10": 0.02}}, {"quantity": "reaction energy", "definition": "The energy of the products apart less that of the reactants apart. It's negative where the step releases energy.", "eV": {"r²SCAN+rVV10": 0.15, "HSE06-D3(BJ)": -0.04, "rev-vdW-DF2": 0.24, "RPBE": 1.09}, "agreement": "The slab's 3 methods with dispersion disagree on the sign, and span 0.28 eV, or 187% of r²SCAN+rVV10's value. RPBE, without dispersion, has the same sign as r²SCAN+rVV10.", "zero_point_term_to_add_eV": {"r²SCAN+rVV10": 0.0}}], "notes": ["HSE06-D3(BJ)'s exact exchange is on VASP's coarser grid (PRECFOCK = Fast). "], "states": {"about": "All of these are r²SCAN+rVV10's, unless a key names another method. An atom's number is its place in the cell, and a bonded neighbour is any atom within about 1.3 times the sum of the covalent radii, which at a saddle can be a mere contact. Energies count from the surface before the step, with any arriving gas far away. Stiff vibrations are the harmonic ones above 1300 cm⁻¹, of the atoms around the reacting bonds alone. A slab's gap and edges are those of the whole thin slab at its k-points, surface states and underside included, so they aren't the material's own. Where a molecule has no bound empty level, its LUMO is a state of its box. The dipole is the whole cell's, and is positive where its positive end is on top. Bader's charges are from VASP's smooth valence density, in basins that critic2 found, and in tests lay up to 0.23 e from those of our DFT code (about 6% of Si's, and 10% of H's). ", "in_order": [{"state": "the surface before the step", "is": "a minimum", "stiff_vibrations_per_cm": [1526, 3502, 3602], "bonded_neighbours_Å": {"N134": "H140 1.01, H137 1.01, Si86 1.73"}, "bader_charges_e": {"N134": -1.65}, "gap_eV": {"r²SCAN+rVV10": 3.7, "HSE06-D3(BJ)": 4.14}, "band_edges_from_the_vacuum_eV": {"r²SCAN+rVV10": {"highest_filled": -4.24, "lowest_empty": -0.54}, "HSE06-D3(BJ)": {"highest_filled": -4.87, "lowest_empty": -0.73}}, "dipole_e_Å": 0.75}, {"state": "the arriving gas", "is": "a molecule of WC₆O₆", "lengths_Å": {"W160–C163": 2.05}, "stiff_vibrations_per_cm": [2053, 2054, 2054, 2080, 2081, 2180], "bonded_neighbours_Å": {"W160": "C169 2.05, C167 2.05, C171 2.05, C161 2.05, C165 2.05, C163 2.05", "C163": "O164 1.14, W160 2.05"}, "bader_charges_e": {"W160": 1.56, "C163": 0.88}, "homo_lumo_gap_eV": {"r²SCAN+rVV10": 3.83, "HSE06-D3(BJ)": 4.53}}, {"state": "the adsorbed complex", "is": "a minimum off the path, the lowest that was found with the gas whole, which may lie at another site", "energy_eV": -0.43, "lengths_Å": {"W160–C163": 2.04, "O168–H154": 2.39, "O162–H138": 2.4}, "bonded_neighbours_Å": {"H138": "N135 1.01", "H154": "N151 1.01", "W160": "C161 2.04, C163 2.04, C167 2.04, C165 2.05, C169 2.05, C171 2.05", "O162": "C161 1.14", "C163": "O164 1.14, W160 2.04", "O168": "C167 1.14"}, "bader_charges_e": {"H138": 0.42, "H154": 0.44, "W160": 1.57, "O162": -1.15, "C163": 0.88, "O168": -1.15, "sum over the atoms from the gas": -0.03}, "gap_eV": {"r²SCAN+rVV10": 1.55, "HSE06-D3(BJ)": 2.54}, "dipole_e_Å": 0.68}, {"state": "the surface after the step", "is": "a minimum", "lengths_Å": {"W160–N134": 2.32}, "stiff_vibrations_per_cm": [1583, 1962, 1986, 2011, 2022, 2122, 3295, 3431], "bonded_neighbours_Å": {"N134": "H140 1.02, H137 1.03, Si86 1.78, W160 2.32", "W160": "C167 1.97, C171 2.02, C169 2.03, C165 2.04, C161 2.04, N134 2.32"}, "bader_charges_e": {"N134": -1.65, "W160": 1.6}, "gap_eV": {"r²SCAN+rVV10": 2.62, "HSE06-D3(BJ)": 3.57}, "band_edges_from_the_vacuum_eV": {"r²SCAN+rVV10": {"highest_filled": -5.64, "lowest_empty": -3.02}, "HSE06-D3(BJ)": {"highest_filled": -6.24, "lowest_empty": -2.67}}, "dipole_e_Å": -0.41}, {"state": "the leaving gas", "is": "a molecule of CO", "stiff_vibrations_per_cm": [2218], "bonded_neighbours_Å": {"C163": "O164 1.13"}, "bader_charges_e": {"C163": 1.18}, "homo_lumo_gap_eV": {"r²SCAN+rVV10": 7.78, "HSE06-D3(BJ)": 9.16}}]}, "structures": {"about": "Positions in Å of the reacting groups and the atoms that hold them, with the vacuum along +z. The slab is periodic in its plane, so two bonded atoms may be printed a cell apart. The minima and saddles are r²SCAN+rVV10's.", "the surface before the step": "Si86 1.54 9.81 13.02; N134 2.10 8.97 14.42; H137 2.03 9.51 15.28; H140 1.79 8.02 14.55", "the surface after the step": "Si86 1.55 9.84 13.00; N134 2.07 8.87 14.39; H137 1.70 7.93 14.19; H140 3.07 8.75 14.23; W160 2.04 9.08 16.70; C161 2.13 7.05 16.80; O162 2.21 5.91 16.94; C165 0.01 9.09 16.91; O166 -1.10 9.13 17.20; C167 2.07 9.11 18.67; O168 2.09 9.13 19.82; C169 4.06 9.19 16.83; O170 5.19 9.29 17.04; C171 2.06 11.10 16.75; O172 2.12 12.25 16.88"}, "run_times": ["search for the step's paths with the learned potential PET-MAD and D3(BJ) (172 atoms): 8,208 s on 16 vCPUs (AMD EPYC).", "first guesses at the step's saddles with the learned potential PET-MAD and D3(BJ) (172 atoms): 669 s on 16 vCPUs (Intel Xeon).", "searches for saddles and their ends with a learned potential, and not DFT, 3 runs (172 atoms): 81 to 539 s each on one shared H100.", "turning groups about their bonds, with no energies: 5 s on 4 vCPUs (AMD EPYC).", "relaxations with a learned potential, and not DFT, 2 runs (170 to 172 atoms): 34 to 97 s each on one shared H100.", "checks of the proposed structures with the learned potential PET-MAD and D3(BJ), 2 runs (172 atoms): 69 to 194 s each on 8 vCPUs (AMD EPYC).", "r²SCAN+rVV10 relaxation in VASP, with the learned potential PET-MAD choosing the steps, 8 runs (159 to 172 atoms): 469 to 2,643 s each on 32 vCPUs (AMD EPYC, Intel Xeon).", "r²SCAN+rVV10 single point in VASP, after a rough start in RPBE, 8 runs (159 to 172 atoms): 332 to 1,054 s each on 32 vCPUs (AMD EPYC, Intel Xeon).", "r²SCAN+rVV10 relaxation of a molecule in VASP, with the learned potential PET-MAD choosing the steps, 2 runs (2 to 13 atoms): 187 to 1,049 s each on 8 vCPUs (AMD EPYC).", "r²SCAN+rVV10 single point of a molecule in VASP, after a rough start in RPBE, 2 runs (2 to 13 atoms): 120 to 1,280 s each on 8 vCPUs (AMD EPYC).", "r²SCAN+rVV10 search for saddles and their ends in VASP, with the learned potential PET-MAD choosing the steps (172 atoms): 86,566 s on 32 vCPUs (Intel Xeon).", "search for the lowest product with the learned potential PET-MAD and D3(BJ) (172 atoms): 966 s on 16 vCPUs (AMD EPYC).", "rev-vdW-DF2 single point of a molecule in VASP, after a rough start in RPBE, 2 runs (2 to 13 atoms): 33 to 482 s each on 8 vCPUs (AMD EPYC, Intel Xeon).", "RPBE single point of a molecule in VASP, after a rough start in RPBE, 2 runs (2 to 13 atoms): 19 to 252 s each on 8 vCPUs (AMD EPYC, Intel Xeon).", "HSE06-D3(BJ) single point of a molecule in VASP, after a rough start in RPBE, 2 runs (2 to 13 atoms): 31 to 110 s each on 8 vCPUs (AMD EPYC, Intel Xeon).", "rev-vdW-DF2 single point in VASP, after a rough start in RPBE, 3 runs (159 to 172 atoms): 268 to 848 s each on 16 vCPUs (AMD EPYC).", "RPBE single point in VASP, after a rough start in RPBE, 3 runs (159 to 172 atoms): 267 to 711 s each on 16 vCPUs (AMD EPYC, Intel Xeon).", "HSE06-D3(BJ) single point in VASP, after a rough start in RPBE, 3 runs (159 to 172 atoms): 507 to 1,345 s each on 32 vCPUs (AMD EPYC, Intel Xeon).", "r²SCAN+rVV10 force constants by finite differences in VASP, 3 runs (159 to 172 atoms): 5,849 to 11,766 s each on 32 vCPUs (AMD EPYC).", "r²SCAN+rVV10 force constants by finite differences in VASP, 2 runs (2 to 13 atoms): 314 to 7,322 s each on 8 vCPUs (AMD EPYC, Intel Xeon)."]}